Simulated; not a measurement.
{"material": "Pnma IrGe(001) on Pm-3m BaMoO₃(100)", "family": "joints between two conductors", "design": {"substrate": "BaMoO3", "film": "IrGe", "fit": 1}, "method": "One abrupt interface between two stoichiometric slabs in vacuum, at 0 K, with the film strained to the substrate. Indices are on the axes of each space group's standard setting. Each crystal was relaxed beforehand in r²SCAN+rVV10 in VASP. The learned potential PET-MAD ranked its faces and endings, and with D3 chose the arrangement, and but for magnetic metals and some other magnets set the film's thinning and inner displacements and each slab's far face, which DFT holds as they are. r²SCAN+rVV10 in our DFT code (PAW, 480 eV, dipole correction) relaxed up to 6 Å on each side of the interface, and the same atoms of each slab alone, for up to three pairs of endings. The values are those of the pair with the highest work of separation less the cost of its two cuts, which is the potential's less what the bare slabs gain in DFT.", "check_against_measurements": {"summary": "The works were compared with published values for 30 pairs. The 6 pairs of solid elements, whose values rest on estimated surface energies, were 0.27 J/m² off (root mean square), but the 24 of a metal on a carbide, nitride or boride, mostly measured as liquid drops and then raised by 28% (the median by which the solid metals' calculated surface energies exceed their liquids' measured surface tensions), were 1.3 J/m² too high on average, and their differences hardly beat predicting none (1.15 against 1.26 J/m²). The work functions of 41 faces, nearly all of elements, were 0.31 eV off, and 0.11 eV too low on average. Works between other compounds, and the distance, are unchecked. About a fifth of the library was added after this comparison: most of its magnets, ordered alloys and semimetals, every crystal of over 24 atoms, and those with Pr, Nd or a noble gas.", "properties": {"work of separation": {"bar": "missed, with an error in a change of 1.18 J/m², against a bar of 0.45 and 1.44 for predicting no change", "least_change_taken_as_resolved": "1.45 J/m²"}, "contact potential": {"bar": "missed, with an error in a change of 0.41 eV, against a bar of 0.30 and 0.82 for predicting no change", "least_change_taken_as_resolved": "0.45 eV"}}}, "warnings": ["Nothing tests how far the two crystals would react in time, or whether this interface could be grown. Other faces, endings or oxygen contents can give very different values."], "substrate": {"formula": "BaMoO3", "space_group": "Pm-3m", "lattice_lengths_A": [4.03, 4.03, 4.03], "face": "(100)", "cells_in_the_ending": 1, "outer_planes_before_relaxing": "MoO₂, BaO at 2.0 Å", "on_the_relaxed_bare_face": "each element's outermost atom lies at a depth of 0.0 Å for O, 0.1 Å for Mo and 1.9 Å for Ba", "bare_work_function_eV": 3.24}, "film": {"formula": "IrGe", "space_group": "Pnma", "lattice_lengths_A": [5.56, 3.551, 6.255], "face": "(001)", "cells_in_the_ending": 1, "outer_planes_before_relaxing": "Ge, Ir at 0.8 Å, Ir at 1.3 Å, Ge at 2.2 Å", "on_the_relaxed_bare_face": "each element's outermost atom lies at a depth of 0.0 Å for Ge and 0.8 Å for Ir", "note": "The lattice lengths are the unstrained crystal's, and the bare levels the strained film's.", "bare_work_function_eV": 4.72}, "fit": "5 cells of IrGe(001) on 6 of BaMoO₃(100), with [120] along [012], in 97.4 Å² and 170 atoms; the film is strained by +1.5% and −2.8% in the plane and +0.7% along its normal", "values": {"work_of_separation_J_per_m2": 1.56, "shortest_distance_across_A": 1.89, "contact_potential_eV": 1.49}, "standard_errors": {}, "definitions": {"work_of_separation_J_per_m2": "The energy to part the interface into two relaxed slabs, with the film still strained.", "shortest_distance_across_A": "The shortest distance between an atom of the substrate and one of the film.", "contact_potential_eV": "The film's work function less the substrate's, on the bare faces that join."}, "search": ["the learned potential PET-MAD, with D3's dispersion, relaxed 32 placings of 2 pairs of endings, and has a work of separation of 1.56 J/m² for this one", "BaMoO₃ ends, before relaxing and in one cell of its face, in MoO₂, BaO at 2.0 Å", "IrGe ends, before relaxing and in one cell of its face, in Ge, Ir at 0.8 Å, Ir at 1.3 Å, Ge at 2.2 Å"], "other_endings": ["in the same DFT with BaMoO₃ ending in BaO, MoO₂ at 2.0 Å, which ranks 0.39 J/m² behind: contact potential +3.21 eV and work of separation 1.19 J/m², with a bare work function of 1.52 eV for BaMoO₃ and Ge–O nearest across (its joined cell's furthest atom, of Ge, moved 0.46 Å)"], "bonding": "shortest distance across 1.89 Å (Ge–O, the film's atom first); contacts within 1.17 times their covalent radii and 0.7 Å of both atoms' shortest: Ge–O 2.1 per nm² at 1.89–1.91 Å, Ir–Mo 6.2 per nm² at 2.49–3.23 Å, Ge–Mo 3.1 per nm² at 2.50–2.60 Å", "structure": {"cell_A": [[4.03, 8.06, 0.0], [-8.06, 8.06, 0.0], [0.0, 0.0, 38.4]], "symbols": "Ba O Mo O O Ba O Mo O O Ba O Mo O O Ba O Mo O O Ba O Mo O O Ba O Mo O O Ba O Mo O O Ba O Mo O O Ba O Mo O O Ba O Mo O O Ba O Mo O O Ba O Mo O O Ba O Mo O O Ba O Mo O O Ba O Mo O O Ba O Mo O O Ba O Mo O O Ba O Mo O O Ge Ir Ir Ge Ge Ir Ir Ge Ge Ir Ir Ge Ge Ir Ir Ge Ge Ir Ir Ge Ge Ir Ir Ge Ge Ir Ir Ge Ge Ir Ir Ge Ge Ir Ir Ge Ge Ir Ir Ge Ge Ir Ir Ge Ge Ir Ir Ge Ge Ir Ir Ge Ge Ir Ir Ge Ge Ir Ir Ge Ge Ir Ir Ge Ge Ir Ir Ge Ge Ir Ir Ge Ge Ir Ir Ge Ge Ir Ir Ge", "substrate_atoms": 90, "positions_from_the_learned_potential_A": [[0.0, 12.09, 7.64], [-2.01, 6.04, 7.56], [-2.02, 6.04, 9.57], [-4.03, 6.04, 9.55], [-2.01, 4.03, 9.55], [-0.0, 12.09, 11.61], [-2.01, 6.05, 11.61], [-2.01, 6.04, 13.6], [-4.03, 6.05, 13.57], [-2.0, 4.02, 13.62], [-3.98, 4.05, 15.68], [-2.06, 6.07, 15.57], [-2.01, 6.3, 17.7], [-3.95, 6.16, 17.62], [-2.14, 4.0, 17.64], [-4.03, 8.06, 7.64], [-2.01, 10.07, 7.56], [-2.02, 10.07, 9.57], [-4.03, 10.07, 9.55], [-2.01, 8.06, 9.55], [-4.03, 8.06, 11.61], [-2.01, 10.08, 11.61], [-2.0, 10.09, 13.57], [-4.04, 10.09, 13.6], [-2.0, 8.07, 13.56], [-4.05, 8.08, 15.58], [-1.96, 10.12, 15.49], [-2.09, 10.17, 17.46], [-4.0, 10.17, 17.39], [-2.04, 8.18, 17.47], [-4.03, 12.09, 7.64], [-2.01, 14.1, 7.56], [-2.02, 14.1, 9.57], [-4.03, 14.1, 9.55], [-2.01, 12.09, 9.55], [-4.03, 12.09, 11.61], [-6.04, 6.05, 11.61], [-2.02, 14.1, 13.61], [-4.03, 14.11, 13.61], [-2.01, 12.1, 13.56], [-4.06, 12.19, 15.69], [-1.98, 14.07, 15.61], [-5.84, 6.07, 17.73], [-3.98, 14.24, 17.74], [-1.96, 12.16, 17.58], [-4.03, 16.12, 7.64], [-6.04, 10.07, 7.56], [-6.05, 10.07, 9.57], [0.0, 2.01, 9.55], [-6.04, 8.06, 9.55], [4.03, 8.06, 11.61], [-6.04, 10.08, 11.61], [-6.07, 10.08, 13.61], [-0.01, 2.01, 13.6], [-6.05, 8.06, 13.6], [4.01, 8.03, 15.75], [-6.13, 10.1, 15.61], [-6.05, 10.08, 17.64], [-0.04, 1.85, 17.91], [-5.94, 8.01, 17.42], [0.0, 4.03, 7.64], [2.02, 6.04, 7.56], [2.01, 6.04, 9.57], [0.0, 6.04, 9.55], [-6.04, 12.09, 9.55], [-0.0, 4.03, 11.61], [2.02, 6.05, 11.61], [2.01, 6.03, 13.63], [0.0, 6.03, 13.61], [2.01, 4.03, 13.6], [-0.08, 3.99, 15.76], [2.04, 6.01, 15.66], [1.92, 5.94, 17.79], [-0.09, 6.06, 17.41], [1.97, 3.96, 17.66], [0.0, 8.06, 7.64], [2.02, 10.07, 7.56], [2.01, 10.07, 9.57], [0.0, 10.07, 9.55], [2.02, 8.06, 9.55], [-0.0, 8.06, 11.61], [-2.01, 2.02, 11.61], [2.03, 10.06, 13.63], [0.02, 10.08, 13.58], [2.02, 8.05, 13.62], [0.01, 8.04, 15.62], [-1.96, 1.97, 15.7], [1.85, 9.89, 17.77], [-0.03, 10.04, 17.47], [1.85, 7.97, 17.74], [0.82, 9.19, 30.84], [-0.08, 6.95, 30.13], [-1.3, 9.4, 29.69], [-0.41, 11.64, 28.87], [-0.54, 7.89, 27.87], [0.34, 10.16, 27.06], [-0.87, 12.58, 26.54], [-1.74, 10.28, 25.72], [0.8, 9.24, 24.72], [-0.01, 6.97, 23.85], [-1.27, 9.34, 23.35], [-0.38, 11.59, 22.57], [-0.45, 7.96, 21.43], [0.61, 10.18, 20.76], [-0.88, 12.51, 20.25], [-1.63, 10.13, 19.95], [-5.63, 5.97, 30.84], [-2.5, 11.79, 30.13], [-3.72, 14.23, 29.69], [-6.85, 8.42, 28.87], [-2.96, 12.72, 27.87], [-6.11, 6.94, 27.06], [-7.32, 9.36, 26.54], [-4.16, 15.11, 25.72], [-5.65, 6.02, 24.72], [-2.44, 11.8, 23.92], [-3.69, 14.21, 23.37], [-6.85, 8.4, 22.43], [-2.92, 12.79, 21.61], [-5.95, 6.91, 20.59], [0.55, 1.24, 20.02], [-4.03, 14.93, 19.52], [0.01, 2.75, 30.84], [3.15, 8.56, 30.13], [-2.1, 2.95, 29.69], [-1.21, 5.19, 28.87], [-1.35, 1.44, 27.87], [-0.47, 3.71, 27.06], [-1.68, 6.13, 26.54], [-2.55, 3.83, 25.72], [-0.01, 2.8, 24.72], [3.18, 8.56, 23.91], [-2.09, 2.91, 23.42], [-1.19, 5.17, 22.74], [-1.26, 1.38, 21.67], [-0.61, 3.7, 20.93], [-1.75, 6.21, 20.2], [-2.56, 3.99, 19.48], [-2.41, 7.58, 30.84], [-3.3, 5.34, 30.13], [-4.52, 7.79, 29.69], [-3.63, 10.03, 28.87], [-3.77, 6.27, 27.87], [-2.89, 8.55, 27.06], [-4.1, 10.97, 26.54], [-4.96, 8.67, 25.72], [-2.42, 7.63, 24.72], [-3.34, 5.31, 23.91], [-4.52, 7.74, 23.38], [-3.65, 10.07, 22.67], [-3.79, 6.15, 21.63], [-3.02, 8.42, 20.89], [-3.98, 11.01, 20.41], [-5.06, 8.93, 19.68], [-4.82, 12.42, 30.84], [-5.72, 10.17, 30.13], [1.12, 4.56, 29.69], [2.01, 6.81, 28.87], [-6.18, 11.11, 27.87], [-5.31, 13.38, 27.06], [1.55, 7.75, 26.54], [0.68, 5.44, 25.72], [-4.84, 12.47, 24.72], [-5.79, 10.12, 23.84], [1.18, 4.52, 23.36], [2.03, 6.84, 22.51], [-6.27, 11.06, 21.45], [-5.31, 13.34, 20.78], [1.75, 7.79, 20.06], [0.55, 5.5, 19.82]], "relaxed_positions_A": [[0.0, 12.09, 7.64], [-2.01, 6.04, 7.56], [-2.02, 6.04, 9.57], [-4.03, 6.04, 9.55], [-2.01, 4.03, 9.55], [-0.0, 12.09, 11.61], [-2.01, 6.05, 11.61], [-2.02, 6.05, 13.59], [-4.03, 6.06, 13.56], [-2.01, 4.04, 13.6], [-4.0, 4.1, 15.69], [-2.05, 6.07, 15.55], [-1.99, 6.31, 17.76], [-3.94, 6.16, 17.68], [-2.11, 4.05, 17.66], [-4.03, 8.06, 7.64], [-2.01, 10.07, 7.56], [-2.02, 10.07, 9.57], [-4.03, 10.07, 9.55], [-2.01, 8.06, 9.55], [-4.03, 8.06, 11.61], [-2.01, 10.08, 11.61], [-2.01, 10.1, 13.59], [-4.04, 10.1, 13.6], [-2.01, 8.07, 13.57], [-4.04, 8.09, 15.61], [-1.98, 10.15, 15.51], [-2.1, 10.22, 17.52], [-4.03, 10.19, 17.39], [-2.04, 8.17, 17.5], [-4.03, 12.09, 7.64], [-2.01, 14.1, 7.56], [-2.02, 14.1, 9.57], [-4.03, 14.1, 9.55], [-2.01, 12.09, 9.55], [-4.03, 12.09, 11.61], [-6.04, 6.05, 11.61], [-2.01, 14.11, 13.6], [-4.04, 14.11, 13.59], [-2.01, 12.11, 13.56], [-4.05, 12.22, 15.72], [-1.98, 14.08, 15.54], [-5.83, 6.13, 17.84], [-3.99, 14.25, 17.79], [-1.98, 12.24, 17.66], [-4.03, 16.12, 7.64], [-6.04, 10.07, 7.56], [-6.05, 10.07, 9.57], [0.0, 2.01, 9.55], [-6.04, 8.06, 9.55], [4.03, 8.06, 11.61], [-6.04, 10.08, 11.61], [-6.06, 10.08, 13.61], [-0.01, 2.01, 13.59], [-6.05, 8.06, 13.59], [4.02, 8.01, 15.73], [-6.12, 10.08, 15.59], [-6.09, 10.1, 17.62], [-0.09, 1.91, 17.72], [-5.98, 8.01, 17.42], [0.0, 4.03, 7.64], [2.02, 6.04, 7.56], [2.01, 6.04, 9.57], [0.0, 6.04, 9.55], [-6.04, 12.09, 9.55], [-0.0, 4.03, 11.61], [2.02, 6.05, 11.61], [2.0, 6.04, 13.61], [-0.0, 6.04, 13.59], [2.0, 4.04, 13.6], [-0.07, 4.03, 15.75], [2.02, 6.02, 15.63], [1.92, 5.97, 17.82], [-0.08, 6.1, 17.45], [1.96, 3.99, 17.63], [0.0, 8.06, 7.64], [2.02, 10.07, 7.56], [2.01, 10.07, 9.57], [0.0, 10.07, 9.55], [2.02, 8.06, 9.55], [-0.0, 8.06, 11.61], [-2.01, 2.02, 11.61], [2.02, 10.07, 13.62], [0.01, 10.09, 13.58], [2.01, 8.05, 13.6], [-0.0, 8.06, 15.64], [-1.99, 2.0, 15.63], [1.91, 9.91, 17.68], [-0.01, 10.09, 17.43], [1.89, 8.0, 17.7], [0.83, 9.09, 30.88], [-0.07, 6.84, 30.17], [-1.29, 9.29, 29.73], [-0.4, 11.54, 28.91], [-0.53, 7.78, 27.91], [0.35, 10.05, 27.1], [-0.86, 12.48, 26.59], [-1.73, 10.17, 25.76], [0.81, 9.14, 24.76], [-0.04, 6.85, 23.9], [-1.25, 9.25, 23.41], [-0.35, 11.47, 22.58], [-0.43, 7.9, 21.52], [0.75, 10.07, 20.64], [-0.86, 12.32, 20.3], [-1.55, 9.92, 19.94], [-5.62, 5.86, 30.88], [-2.48, 11.68, 30.17], [-3.7, 14.13, 29.73], [-6.84, 8.31, 28.91], [-2.95, 12.62, 27.91], [-6.1, 6.83, 27.1], [-7.31, 9.25, 26.59], [-4.15, 15.01, 25.76], [-5.64, 5.91, 24.76], [-2.41, 11.69, 23.94], [-3.68, 14.1, 23.43], [-6.8, 8.26, 22.51], [-2.89, 12.8, 21.6], [-5.83, 6.78, 20.39], [0.62, 1.11, 20.23], [-4.05, 14.85, 19.6], [0.02, 2.64, 30.88], [3.16, 8.46, 30.17], [-2.09, 2.84, 29.73], [-1.2, 5.09, 28.91], [-1.34, 1.33, 27.91], [-0.46, 3.61, 27.1], [-1.67, 6.03, 26.59], [-2.53, 3.73, 25.76], [0.0, 2.69, 24.76], [3.21, 8.46, 23.97], [-2.09, 2.8, 23.46], [-1.18, 5.05, 22.75], [-1.24, 1.29, 21.74], [-0.57, 3.58, 20.93], [-1.71, 6.16, 20.23], [-2.53, 3.99, 19.5], [-2.39, 7.48, 30.88], [-3.29, 5.23, 30.17], [-4.51, 7.68, 29.73], [-3.62, 9.92, 28.91], [-3.76, 6.17, 27.91], [-2.88, 8.44, 27.1], [-4.09, 10.86, 26.59], [-4.95, 8.56, 25.76], [-2.41, 7.53, 24.76], [-3.32, 5.22, 23.93], [-4.51, 7.63, 23.42], [-3.62, 9.96, 22.69], [-3.79, 6.04, 21.64], [-3.03, 8.3, 20.89], [-3.9, 10.94, 20.47], [-5.05, 8.95, 19.69], [-4.81, 12.31, 30.88], [-5.71, 10.07, 30.17], [1.13, 4.46, 29.73], [2.02, 6.7, 28.91], [-6.17, 11.0, 27.91], [-5.3, 13.28, 27.1], [1.56, 7.64, 26.59], [0.69, 5.34, 25.76], [-4.83, 12.36, 24.76], [-5.75, 10.04, 23.89], [1.18, 4.42, 23.41], [2.04, 6.72, 22.62], [-6.19, 10.97, 21.52], [-5.3, 13.24, 20.85], [1.74, 7.65, 20.21], [0.58, 5.4, 19.86]], "largest_force_eV_per_A": 0.069}, "run_times": ["structure search with the learned potential PET-MAD and D3 (170 atoms): 483 s on 16 vCPUs (AMD EPYC).", "r²SCAN+rVV10 relaxation of a slab in our DFT code, 4 runs (90 to 170 atoms): 292 to 3,789 s each on 16 vCPUs (AMD EPYC, Intel Xeon).", "r²SCAN+rVV10 single point of a slab in our DFT code (170 atoms): 674 s on 60 vCPUs (AMD EPYC).", "r²SCAN+rVV10 single point of a slab in our DFT code, 2 runs (90 atoms): 235 to 507 s each on 16 vCPUs (AMD EPYC, Intel Xeon).", "r²SCAN+rVV10 relaxation of a slab in our DFT code, 2 runs (80 to 170 atoms): 176 to 618 s each on 16 vCPUs (Intel Xeon).", "r²SCAN+rVV10 single point of a slab in our DFT code (80 atoms): 330 s on 16 vCPUs (Intel Xeon).", "r²SCAN+rVV10 single point of a slab in our DFT code (170 atoms): 189 s on 60 vCPUs (AMD EPYC)."]}